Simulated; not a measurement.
{"material": "P-3m1 PtSe₂(0001) on Cmcm HfSi₂(001)", "family": "joints between two conductors", "design": {"substrate": "HfSi2", "film": "PtSe2", "fit": 1}, "method": "One abrupt interface between two stoichiometric slabs in vacuum, at 0 K, with the film strained to the substrate. Each crystal was relaxed beforehand in r²SCAN+rVV10 in VASP. The learned potential PET-MAD ranked its faces and endings, and with D3 chose the arrangement, and but for a ferromagnet set the film's thinning and inner displacements and each slab's far face, which DFT holds as they are. r²SCAN+rVV10 in our DFT code (PAW, 480 eV, dipole correction) relaxed up to 6 Å on each side of the interface, and the same atoms of each slab alone, for up to three pairs of endings. The values are those of the pair with the highest work of separation less what its two cuts cost in the potential.", "check_against_measurements": {"summary": "The works were compared with published values for 30 pairs. The 6 pairs of solid elements, whose values rest on estimated surface energies, were 0.27 J/m² off (root mean square), but the 24 of a metal on a carbide, nitride or boride, mostly measured as liquid drops and then raised by 28% (the median by which the solid metals' calculated surface energies exceed their liquids' measured surface tensions), were 1.3 J/m² too high on average, and their differences hardly beat predicting none (1.15 against 1.26 J/m²). The work functions of 41 faces, nearly all of elements, were 0.31 eV off, and 0.11 eV too low on average. Works between other compounds, and the distance, are unchecked. About a fifth of the library was added after this comparison: most of its magnets, ordered alloys and semimetals, every crystal of over 24 atoms, and those with Pr, Nd or a noble gas.", "properties": {"work of separation": {"bar": "missed, with an error in a change of 1.18 J/m², against a bar of 0.45 and 1.44 for predicting no change", "least_change_taken_as_resolved": "1.45 J/m²"}, "contact potential": {"bar": "missed, with an error in a change of 0.41 eV, against a bar of 0.30 and 0.82 for predicting no change", "least_change_taken_as_resolved": "0.45 eV"}}}, "warnings": ["Nothing tests whether the two crystals would react, or whether this interface could be grown. Other faces, endings or oxygen contents can give very different values."], "caution": "Some of these results are doubtful; see the notes after them.", "substrate": {"formula": "HfSi2", "space_group": "Cmcm", "lattice_lengths_A": [3.649, 14.542, 3.638], "face": "(001)", "cells_in_the_ending": 1, "outer_planes_before_relaxing": "HfSi₂, HfSi₂ at 1.8 Å", "bare_work_function_eV": 4.47}, "film": {"formula": "PtSe2", "space_group": "P-3m1", "lattice_lengths_A": [3.73, 3.73, 5.346], "face": "(0001)", "cells_in_the_ending": 1, "outer_planes_before_relaxing": "Se, Pt at 1.3 Å, Se at 2.6 Å", "bare_work_function_eV": 4.95}, "fit": "7 cells of PtSe₂(0001) on 3 of HfSi₂(001), with [11-20] along [100], in 79.6 Å² and 126 atoms; the film is strained by −2.2% and −3.5% in the plane and +4.7% along its normal", "values": {"work_of_separation_J_per_m2": 0.77, "shortest_distance_across_A": 2.23, "contact_potential_eV": 0.49}, "standard_errors": {}, "definitions": {"work_of_separation_J_per_m2": "The energy to part the interface into two relaxed slabs, with the film still strained.", "shortest_distance_across_A": "The shortest distance between an atom of the substrate and one of the film.", "contact_potential_eV": "The film's work function less the substrate's, on the bare faces that join."}, "search": ["the learned potential PET-MAD, with D3's dispersion, relaxed 32 placings, and has a work of separation of 1.10 J/m² for this one", "HfSi₂ ends, before relaxing and in one cell of its face, in HfSi₂, HfSi₂ at 1.8 Å", "PtSe₂ ends, before relaxing and in one cell of its face, in Se, Pt at 1.3 Å, Se at 2.6 Å"], "other_endings": [], "bonding": "shortest distance across 2.23 Å (Se–Si, the film's atom first); contacts within 1.17 times their covalent radii and 0.7 Å of both atoms' shortest: Se–Si 2.5 per nm² at 2.23–2.43 Å, Se–Hf 8.8 per nm² at 2.68–3.13 Å, Pt–Hf 1.3 per nm² at 3.32 Å", "structure": {"cell_A": [[3.65, 0.0, 0.0], [-1.825, 21.813, 0.0], [0.0, 0.0, 40.32]], "symbols": "Hf Si Si Hf Si Si Hf Si Si Hf Si Si Hf Si Si Hf Si Si Hf Si Si Hf Si Si Hf Si Si Hf Si Si Hf Si Si Hf Si Si Hf Si Si Hf Si Si Hf Si Si Hf Si Si Hf Si Si Hf Si Si Hf Si Si Hf Si Si Hf Si Si Se Pt Se Se Pt Se Se Pt Se Se Pt Se Se Pt Se Se Pt Se Se Pt Se Se Pt Se Se Pt Se Se Pt Se Se Pt Se Se Pt Se Se Pt Se Se Pt Se Se Pt Se Se Pt Se Se Pt Se Se Pt Se Se Pt Se Se Pt Se Se Pt Se", "substrate_atoms": 63, "positions_from_the_learned_potential_A": [[0.0, 16.06, 6.86], [0.0, 21.27, 6.59], [1.83, 18.13, 6.87], [1.83, 20.31, 8.51], [1.83, 15.27, 8.58], [0.0, 18.18, 8.54], [0.0, 16.08, 10.41], [0.0, 21.01, 10.39], [1.83, 18.18, 10.42], [1.82, 20.28, 12.22], [1.82, 15.32, 12.22], [-0.0, 18.18, 12.22], [-0.0, 16.07, 14.03], [0.0, 21.04, 14.04], [1.83, 18.17, 14.03], [1.82, 20.3, 15.87], [1.82, 15.32, 15.88], [-0.0, 18.16, 15.86], [-0.0, 16.09, 17.67], [-0.0, 21.12, 17.79], [1.82, 18.18, 17.57], [0.0, 1.52, 6.86], [0.0, 6.73, 6.59], [1.83, 3.59, 6.87], [1.83, 5.77, 8.51], [1.83, 0.72, 8.58], [0.0, 3.64, 8.54], [0.0, 1.54, 10.41], [0.0, 6.47, 10.39], [1.83, 3.64, 10.42], [1.82, 5.74, 12.22], [1.82, 0.78, 12.22], [-0.0, 3.64, 12.22], [-0.0, 1.52, 14.04], [0.0, 6.49, 14.05], [1.83, 3.63, 14.04], [1.82, 5.79, 15.91], [1.83, 0.74, 15.9], [-0.0, 3.58, 15.91], [-0.0, 1.4, 17.76], [-0.0, 6.72, 17.84], [1.82, 3.64, 17.51], [1.83, 8.79, 6.86], [1.83, 14.0, 6.59], [0.01, 10.86, 6.87], [0.0, 13.04, 8.51], [0.0, 7.99, 8.58], [1.83, 10.91, 8.54], [1.83, 8.81, 10.41], [1.83, 13.74, 10.39], [0.0, 10.91, 10.42], [-0.0, 13.01, 12.22], [0.0, 8.05, 12.22], [1.82, 10.91, 12.22], [1.82, 8.8, 14.0], [1.83, 13.78, 14.02], [0.0, 10.9, 14.02], [-0.0, 13.05, 15.81], [0.0, 8.06, 15.82], [1.83, 10.93, 15.85], [1.83, 8.8, 17.56], [1.82, 13.73, 17.66], [0.0, 10.9, 17.59], [0.01, 14.04, 33.73], [1.83, 13.01, 32.36], [1.83, 15.1, 31.01], [0.0, 14.09, 28.21], [1.83, 13.06, 26.84], [1.83, 15.15, 25.47], [-0.0, 14.26, 22.49], [1.82, 13.12, 21.2], [1.83, 15.18, 19.64], [1.83, 17.15, 33.73], [0.01, 16.13, 32.36], [0.01, 18.22, 31.01], [1.83, 17.2, 28.21], [0.0, 16.17, 26.84], [0.0, 18.26, 25.47], [1.83, 17.32, 22.53], [0.0, 16.37, 21.13], [0.0, 18.48, 19.69], [0.01, 20.27, 33.73], [1.83, 19.24, 32.36], [1.83, 21.33, 31.01], [0.0, 20.32, 28.21], [1.83, 19.29, 26.84], [1.83, 21.38, 25.47], [0.0, 20.24, 22.79], [1.83, 19.41, 21.27], [1.82, 21.67, 20.17], [0.01, 1.57, 33.73], [1.83, 0.55, 32.36], [1.83, 2.64, 31.01], [0.0, 1.62, 28.21], [1.83, 0.59, 26.84], [1.83, 2.68, 25.47], [-0.0, 1.71, 22.93], [1.82, 0.7, 21.65], [1.83, 2.7, 19.67], [1.83, 4.69, 33.73], [0.01, 3.66, 32.36], [0.01, 5.75, 31.01], [1.83, 4.74, 28.21], [0.0, 3.71, 26.84], [0.0, 5.8, 25.47], [1.83, 4.72, 22.82], [0.0, 3.68, 21.46], [0.0, 5.8, 20.15], [0.01, 7.81, 33.73], [1.83, 6.78, 32.36], [1.83, 8.87, 31.01], [0.0, 7.86, 28.21], [1.83, 6.83, 26.84], [1.83, 8.91, 25.47], [0.0, 7.9, 22.87], [1.83, 6.82, 21.52], [1.82, 8.91, 20.18], [1.83, 10.92, 33.73], [0.01, 9.89, 32.36], [0.01, 11.98, 31.01], [1.83, 10.97, 28.21], [0.0, 9.94, 26.84], [0.0, 12.03, 25.47], [1.82, 11.12, 22.75], [-0.0, 10.0, 21.47], [-0.0, 11.94, 19.92]], "relaxed_positions_A": [[0.0, 16.06, 6.86], [0.0, 21.27, 6.59], [1.83, 18.13, 6.87], [1.83, 20.31, 8.51], [1.83, 15.27, 8.58], [0.0, 18.18, 8.54], [0.0, 16.08, 10.41], [0.0, 21.01, 10.39], [1.83, 18.18, 10.42], [1.82, 20.28, 12.22], [1.82, 15.32, 12.22], [0.0, 18.18, 12.22], [-0.0, 16.06, 14.07], [0.0, 21.06, 14.05], [1.82, 18.17, 14.05], [1.82, 20.33, 15.89], [1.82, 15.27, 15.95], [-0.0, 18.18, 15.89], [0.0, 16.12, 17.74], [-0.0, 21.16, 17.79], [1.82, 18.21, 17.56], [0.0, 1.52, 6.86], [0.0, 6.73, 6.59], [1.83, 3.59, 6.87], [1.83, 5.77, 8.51], [1.83, 0.72, 8.58], [0.0, 3.64, 8.54], [0.0, 1.54, 10.41], [0.0, 6.47, 10.39], [1.83, 3.64, 10.42], [1.82, 5.74, 12.22], [1.82, 0.78, 12.22], [0.0, 3.64, 12.22], [-0.0, 1.51, 14.03], [0.0, 6.52, 14.04], [1.82, 3.63, 14.04], [1.82, 5.83, 15.91], [1.82, 0.77, 15.91], [-0.0, 3.59, 15.87], [-0.0, 1.46, 17.79], [0.0, 6.67, 17.86], [1.82, 3.74, 17.43], [1.83, 8.79, 6.86], [1.83, 14.0, 6.59], [0.01, 10.86, 6.87], [0.0, 13.04, 8.51], [0.0, 7.99, 8.58], [1.83, 10.91, 8.54], [1.83, 8.81, 10.41], [1.83, 13.74, 10.39], [0.0, 10.91, 10.42], [0.0, 13.01, 12.22], [0.0, 8.05, 12.22], [1.82, 10.91, 12.22], [1.82, 8.79, 14.03], [1.82, 13.8, 14.04], [0.0, 10.89, 14.03], [0.0, 13.01, 15.81], [0.0, 8.04, 15.87], [1.82, 10.91, 15.89], [1.83, 8.78, 17.65], [1.83, 13.56, 17.67], [-0.0, 10.9, 17.64], [0.0, 13.9, 34.12], [1.83, 12.87, 32.74], [1.83, 14.96, 31.39], [-0.0, 13.95, 28.6], [1.82, 12.92, 27.23], [1.82, 15.01, 25.86], [-0.0, 14.39, 22.54], [1.82, 13.1, 21.41], [1.82, 15.04, 19.6], [1.83, 17.01, 34.12], [0.0, 15.99, 32.74], [0.0, 18.08, 31.39], [1.82, 17.06, 28.6], [-0.0, 16.03, 27.23], [-0.0, 18.12, 25.86], [1.83, 17.35, 22.42], [0.0, 16.4, 21.05], [0.0, 18.56, 19.7], [0.0, 20.13, 34.12], [1.83, 19.1, 32.74], [1.83, 21.19, 31.39], [-0.0, 20.18, 28.6], [1.82, 19.15, 27.23], [1.82, 21.24, 25.86], [0.0, 20.28, 22.79], [1.83, 19.51, 21.26], [1.82, 21.91, 20.39], [0.0, 1.43, 34.12], [1.83, 0.4, 32.74], [1.83, 2.49, 31.39], [-0.0, 1.48, 28.6], [1.82, 0.45, 27.23], [1.82, 2.54, 25.86], [-0.0, 1.49, 23.5], [1.82, 0.85, 21.99], [1.82, 2.77, 19.44], [1.83, 4.55, 34.12], [0.0, 3.52, 32.74], [0.0, 5.61, 31.39], [1.82, 4.6, 28.6], [-0.0, 3.57, 27.23], [-0.0, 5.66, 25.86], [1.82, 4.7, 23.18], [-0.0, 3.46, 22.18], [-0.0, 5.49, 20.47], [0.0, 7.66, 34.12], [1.83, 6.64, 32.74], [1.83, 8.73, 31.39], [-0.0, 7.71, 28.6], [1.82, 6.69, 27.23], [1.82, 8.77, 25.86], [-0.0, 7.82, 23.02], [1.82, 6.69, 21.71], [1.82, 8.8, 20.33], [1.83, 10.78, 34.12], [0.0, 9.75, 32.74], [0.0, 11.84, 31.39], [1.82, 10.83, 28.6], [-0.0, 9.8, 27.23], [-0.0, 11.89, 25.86], [1.82, 11.08, 22.9], [-0.0, 9.91, 21.63], [-0.0, 11.9, 20.15]], "largest_force_eV_per_A": 0.051}, "notes_on_the_results": {"known_limit": "The crystals have begun to react or mix, which the values include, where atoms have lost at least half of their shortest bonds to their own crystal and are bonded to the other: 1 Se of PtSe₂ (from Pt to Si)."}, "run_times": ["structure search with the learned potential PET-MAD and D3 (126 atoms): 120 s on 16 vCPUs (AMD EPYC).", "r²SCAN+rVV10 relaxation of a slab in our DFT code, 3 runs (63 to 126 atoms): 110 to 1,194 s each on 16 vCPUs (AMD EPYC).", "r²SCAN+rVV10 single point of a slab in our DFT code, 3 runs (63 to 126 atoms): 120 to 340 s each on 16 vCPUs (AMD EPYC, Intel Xeon)."]}